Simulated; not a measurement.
{"formula": "PdSe2", "space_group": "Pbca", "property": "the optical frequencies, with the atoms that move in each", "method": {"name": "lattice dynamics at Γ, starting from the crystal as relaxed in r²SCAN0", "program": "our DFT code", "run_in": "r²SCAN0", "as_run": ["Our DFT code calculated the vibrations at Γ by perturbation theory in r²SCAN0, for the relaxed crystal. The force constants come from a coarser k-mesh than usual, and are corrected by the change that r²SCAN shows between the two."], "in_general": "The harmonic frequencies at the zone centre of the primitive cell are calculated in the ground state's own method and magnetic order, for a metal or an insulator. They leave out the longitudinal shift, anharmonicity and the rest of the zone, so they can't show that a crystal is stable. Against 15 or more crystals' measurements, r²SCAN's and HSE06's highest frequency was typically 2 or 3% off, more if soft. Our DFT code gives the force constants, or VASP the forces on displaced atoms, from which our own scripts take them. The scripts impose the crystal's symmetry and the acoustic sum rule, and find the modes."}, "notes": ["Our DFT code calculated the vibrations at Γ by perturbation theory in r²SCAN0, for the relaxed crystal. The force constants come from a coarser k-mesh than usual, and are corrected by the change that r²SCAN shows between the two."], "caution": "Some of these results are doubtful; see the notes after them.", "structure": {"cell": {"a": 5.698, "b": 5.844, "c": 8.429}, "sites": [["Pd", "4a", 0, 0, 0], ["Se", "8c", 0.11, 0.1179, 0.4143]], "relaxed_in": "r²SCAN0", "starting_structure": "a measured one from the Crystallography Open Database"}, "values": {"lowest_optical_vibration_at_Γ_in_cm⁻¹": 15, "highest_vibration_at_Γ_without_the_longitudinal_shift_in_cm⁻¹": 293}, "notes_on_the_results": {"notes": ["Optical vibrations at Γ in cm⁻¹, each with the element that has the largest share of its kinetic energy: 15 (59% Se), 23 (59% Se), 38 (51% Pd), 91 (90% Pd), 92 (91% Pd), 105 (96% Se), 106 (97% Se), 127 (60% Se), 130 (53% Se), 139 (54% Se), 140 (57% Se), 142 (58% Se), 143 (57% Se), 151 (100% Se), 152 (100% Se), 155 (100% Se), 155 (100% Se), 220 (65% Pd), 220 (100% Se), 220 (64% Pd), 221 (100% Se), 233 (100% Se), 233 (68% Pd), 234 (67% Pd), 234 (100% Se), 264 (59% Pd), 265 (58% Pd), 268 (58% Pd), 268 (58% Pd), 282 (100% Se), 283 (100% Se), 293 (100% Se), 293 (100% Se). In a polar crystal these are the transverse frequencies.", "The lowest frequency is too near zero to tell whether the crystal would distort, since for such a vibration a real one under 20 cm⁻¹ can't be told from an imaginary one.", "Each element's frequency in cm⁻¹, if one of its atoms moved in every primitive cell, all in step, with the other atoms held, as a root mean square over sites and directions: Pd 175 and Se 194. The root mean square of all the frequencies at Γ, with the three acoustic ones as zero, is 188 cm⁻¹."], "on_the_method": {"caveats": ["The lowest frequency is too near zero to tell whether the crystal would distort, since for such a vibration a real one under 20 cm⁻¹ can't be told from an imaginary one."]}}, "run_times": {"this_calculation": ["Our DFT code, r²SCAN0 DFPT Γ-point phonons with their ground state (12 atoms, 18 k-points): 8.8 min on 16 vCPUs (AMD EPYC).", "Our DFT code, r²SCAN DFPT Γ-point phonons with their ground state, 2 runs (12 atoms): 2.6 min (18 k-points) and 8.1 min (90 k-points) on 16 vCPUs (Intel Xeon).", "Together these used 5.2 vCPU-hours."]}}